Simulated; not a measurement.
{"formula": "PtSnTe", "space_group": "P2_13", "property": "surface energy and band edges", "of": {"face": "(1 0 0)", "termination": "SnTe, with 2 Pt at 0.83 Å beneath it as cut"}, "method": {"name": "r²SCAN on a slab, with HSE06 for the band edges that are marked so", "program": "dft", "known_error": "In our tests on ten faces, ionisation energies were on average 0.4 eV off in HSE06 and 0.8 in r²SCAN, and up to 1.1 and 1.7 too low (MgO), and seven faces' affinities 0.3 and 0.4 eV off on average, and up to 0.9 and 1.2; the surface energy is untested."}, "notes": ["The band edges given are the crystal's own.", "The surface stress is rough: in our test on one face of a metal, it went from 0.8 to 1.9 N/m with the mesh and the thickness.", "The cut breaks 4.7 Pt–Sn (2.69 Å) and 4.7 Pt–Te (2.73 Å) bonds per nm², for the two new faces together.", "The slab is bare and stoichiometric. A learned potential (PET-OMat) chose its cut and starting positions, from which r²SCAN relaxed it, with its middle held. A reconstruction may have been missed.", "The values leave out spin–orbit coupling."], "caution": "Some of these results are doubtful; see the notes after them.", "values": {"surface_energy_J_per_m2": 0.77, "ionisation_energy_eV": 4.8, "electron_affinity_eV": 4.63, "ionisation_energy_hse06_eV": 4.88, "electron_affinity_hse06_eV": 4.63, "work_function_eV": 4.62, "gap_at_face_eV": 0.0, "tensile_surface_stress_averaged_over_directions_N_per_m": -1.1, "outer_atoms_move_out_from_slab_middle_A": {"Te": -0.02, "Sn": -0.29}}, "structure": {"cell": {"a": 6.544}, "sites": [["Pt", "4a", 0.2533, 0.2533, 0.2533], ["Sn", "4a", 0.8761, 0.8761, 0.8761], ["Te", "4a", 0.6231, 0.6231, 0.6231]], "relaxed_in": "r²SCAN", "starting_structure": "a calculated one from the Materials Project", "slab": {"atoms": 36, "thickness_A": 19.6, "surface_cell": {"a": 6.54, "b": 6.54, "gamma": 90.0}}}, "ground_state": {"method": "r²SCAN", "program": "dft", "energy_above_hull_meV_per_atom": 14, "magnetic_order": "none"}, "notes_on_the_results": {"notes": ["The face has states of its own at the Fermi level. Moments or a larger reconstruction could open a gap and lower the energy.", "HSE06 was run on a mesh that is coarse for a slab with no gap, so its band edges are less sure.", "The remaining notes are on the crystal's structure and ground state.", "The crystal lies 14 meV per atom above another structure of this formula, one built by analogy in space group Pbca.", "Without spin–orbit coupling, a narrow gap in r²SCAN of a compound of Sb, Te, Hg or Tl can be too wide as well as too narrow."]}, "run_times": {"this_property": ["The learned potential PET-OMat, first guess at the structure, which DFT may not use (12 atoms): 14 s on 4 vCPUs (AMD EPYC).", "The learned potential PET-OMat, screening and relaxations of candidate slabs, 3 runs (at most 128 atoms): from 1.7 min (1 face) to 6.9 min (8 faces) on 16 vCPUs (AMD EPYC), summing to 11 min.", "r²SCAN relaxation in a fixed cell, 2 runs (cell with vacuum): 4 s (24 atoms, 16 k-points, 5 steps) and 6 s (48 atoms, 18 k-points, 4 steps) on one H100 GPU.", "r²SCAN relaxation in a fixed cell, 15 runs (cell with vacuum): from 47 s (36 atoms, 24 k-points, 4 steps) to 8.2 min (60 atoms, 24 k-points, 6 steps) on 16 vCPUs, summing to 39 min.", "r²SCAN single point, 19 runs: from 19 s (36 atoms, 12 k-points, cell with vacuum) to 10 min (60 atoms, 54 k-points, cell with vacuum) on 16 vCPUs, summing to 55 min.", "r²SCAN single point, 5 runs: from 53 s (12 atoms, 160 k-points) to 2.4 min (12 atoms, 828 k-points) on 4 vCPUs (Intel Xeon), summing to 7.6 min.", "r²SCAN single point with band energies, 4 runs (cell with vacuum): from 95 s (60 atoms, 20 k-points, bands at 14 k-points) to 12 min (72 atoms, 36 k-points, bands at 14 k-points) on 16 vCPUs, summing to 24 min.", "r²SCAN single point with band energies, 2 runs (12 atoms, bands at 1 k-point): 16 s (54 k-points) and 19 s (5×5×5 k-mesh) on 4 vCPUs (Intel Xeon).", "HSE06 single point with band energies, 3 runs (12 atoms, 54 k-points): from 34 s (bands at 6 k-points) to 70 s (bands at 4 k-points) on 16 vCPUs, summing to 2.5 min.", "HSE06 single point, 7 runs: from 41 s (12 atoms, 54 k-points) to 20 min (48 atoms, 8 k-points, cell with vacuum) on 16 vCPUs, summing to 38 min.", "Together these used 46 vCPU-hours and 10 s of an H100.", "These runs were for 6 cuts of its faces together."]}}